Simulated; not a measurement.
{"title": "H₂O breaking the Si–O back bond of (*O)₃Si(OH), on amorphous SiO₂ with 2.1 OSiMe₃ and 2.1 OH per nm², at site 2", "sort": "cleavage of a back bond", "process": "chemical etching, by neutral molecules or atoms in a vacuum, with no ions, light or solvent", "equation": "(*O)₃Si(OH) + H₂O(g) → (*O)₂Si(OH)₂ + *OH", "notation": "A star marks an atom that is bound to the rest of the solid, a dot a dangling bond, and (g) one molecule or atom in the gas.", "surface": "amorphous SiO₂ with 2.1 OSiMe₃ and 2.1 OH per nm². The values are those of this slab's site 2 alone, and a glass's other sites can differ widely, even with the same formula.", "molecules": ["H₂O, water"], "series": [{"series": "A molecule breaks one of a surface atom's bonds (the proton's relay: none; the surface: amorphous SiO₂ with 2.1 OSiMe₃ and 2.1 OH per nm²; the site: 2; the bond: to *O (a back bond); the atom's end groups: (OH); the atom's bonds to the solid: 3)", "what_changes": "the etchant", "here": "H₂O"}, {"series": "A molecule breaks one of a surface atom's bonds (the etchant: H₂O; the proton's relay: none; the atom's end groups: (OH); the atom's bonds to the solid: 3; the kind of bond: one to the solid)", "what_changes": "the surface and its site, and where an atom has unlike bonds the one that breaks", "here": "amorphous SiO₂ with 2.1 OSiMe₃ and 2.1 OH per nm²; site 2; (*O)₃Si(OH); bond to *O (a back bond)"}], "method": {"slab": "The slab was cut from a glass that the learned potential PET-MAD-S 1.6 quenched from the melt, and that r²SCAN+rVV10 relaxed to zero stress. Its lower part is held, and the cut bonds there are capped with H or OH. That potential chose which silanols to condense, and annealed the top, and r²SCAN+rVV10 then chose among several forms. SiMe₃ took the place of H in half of the silanols. For this record DFT relaxed all but the 34 held atoms of the slab's 137 (Si₃₂C₉H₃₆O₆₀), in a periodic cell of 12.05 by 12.04 Å at 91° (1.45 nm²) that is 27.5 Å high. The cell's sides and the held atoms' places were set beforehand, with our DFT code, another plane-wave PAW code.", "dft": "Plane-wave PAW DFT in VASP 6.6.1, with a cutoff of 500 eV, the Γ point alone, Gaussian smearing of 0.01 eV and a dipole correction. Each gas is one molecule in a box, at the same cutoff. The PAW datasets are VASP's C_GW_new, H_GW, O_GW_new and Si, whose projectors are applied in real space on slabs. Structures were converged on r²SCAN+rVV10's own forces, to 0.03 eV/Å unless a doubt says otherwise, by our optimiser, in which a learned potential only chooses the next point. Each energy is then a single point from a fresh start, with its total moment held at a whole number. Where a closed shell on a slab had orbitals that polarise easily, or a narrow gap, a start with opposed moments was tried too, and a triplet if that won, if the gap was narrow or, in r²SCAN+rVV10, if one atom had filled and empty levels close together. A molecule with a small gap was tried at other total moments. Other methods began from r²SCAN+rVV10's moments, and on a slab kept an open shell's total. The lowest state is given, and that search can miss a lower one. The values in HSE06-D3(BJ), rev-vdW-DF2 and RPBE are such single points on r²SCAN+rVV10's structures, and not those methods' own minima or saddles. RPBE has no dispersion term, so can put a state that dispersion binds, as it does a large adsorbed molecule, far too high. Short launches in RPBE start each run, seed its spins, and print the charges of r²SCAN+rVV10's orbitals, which they then hold still. Their energies and forces, of which VASP can warn, aren't used. HSE06's exact exchange is on VASP's coarser grid (PRECFOCK = Fast), which by an estimate puts about 1% of such cases off by 0.02 to 0.05 eV, or over 10% of a small value.", "search": "Paths were searched with the potential PET-MAD (PET-MAD-S 1.6, learned from r²SCAN without spin), with D3(BJ) added. From 3 choices of reacting atoms it relaxed 112 poses with the bonds half made, tried to climb from 16 of them to saddles, and drove the bonds from 10 other starts, and found 18 paths, repeats included. 7 of the lowest paths were then tried in DFT. The record gives one that runs downhill from the gas if there is one, and otherwise the lowest, preferring those without side reactions. Each saddle has a negative curvature in DFT, and was followed down on both sides. A lower path, or another reaction altogether, may exist. Any barrier between the gas and the path's start wasn't searched for in DFT. Beside those counts, a second search from 40 new starts, with another learned potential, offered DFT two further paths. The lowest product was also sought by a second search, from new starts.", "clusters": "A value “on a cluster” is the slab's in HSE06-D3(BJ), plus the named method's less HSE06-D3(BJ)'s on H8O5Si2, which is cut from each structure around the reacting atoms, with H on its 5 cut bonds. A gas is its own cluster. Those runs are PySCF's, all-electron and scalar-relativistic (X2C), with density fitting and no counterpoise correction. The functionals are in x2c-TZVPPall with added diffuse functions, and the VV10 and rVV10 terms are evaluated on densities that were converged without them. CCSD(T) is on restricted Hartree–Fock orbitals in x2c-TZVPPall, with a frozen core, and without the empty natural orbitals that MP2 and HSE06 hardly fill. MP2 adds those orbitals and the step to x2c-QZVPPall with diffuse functions, without extrapolating. Whatever the cluster leaves out, such as most of a molecule's binding by dispersion, stays the hybrid's. As a test of the cut, the change from r²SCAN+rVV10 to HSE06-D3(BJ) in the barrier differs by 0.08 eV between cluster and slab, or 5% of that value. In six steps of deposition, ωB97M-V's values on a cluster lay a mean 0.07 eV (6%) from its values on the whole slab in our DFT code, mostly binding more, and 0.19 eV (25%) for one adsorption.", "zero_point_terms": "They are harmonic, from the vibrations of 10 atoms at and around the reacting bonds, with all the others held. DFT's are from central differences of 0.03 Å, which soften the turning of an X–H, so that a free H₂'s or HF's reads up to about 200i cm⁻¹. "}, "known_errors": ["Where 17 saddles from the same search were set against experiments, mostly for small molecules on silicon and metals, r²SCAN+rVV10's energy from the gas was off by 0.38 eV on average (70% of their mean size), and too low in 16. Against seven measured activation energies of eliminations from silanes, halodisilanes and germanes in the gas, r²SCAN+rVV10 with zero-point terms was off by 0.18 eV on average (8%), and missed our mark on the changes between like reactions (0.28 eV off, or about 100% of their mean size). On those molecules ωB97M-V (7%) and CCSD(T) (5%) met our marks. The highest step of one atom's removal didn't predict the measured activation energies of eight whole etches of Si and SiO₂, and missed our mark. Three of those, all by halogens or their atoms, had a stage for which no path to a stable product was found, and the other five were off by 0.8 eV on average (about 80%). These checks, and any counts of repeated searches, are from calculations in our DFT code, another code. The quickest 26 of 28 steps that were searched afresh in both codes had the same sort of outcome, though in one a search found only a part of the path. Their r²SCAN+rVV10 barriers and other energies differed by a mean 0.018 eV (under 2%), and by at most 0.05 eV but for two reaction energies (0.13 and 0.28 eV), whose searches probably found different products. The other 2 weren't compared.", "In a random 44 steps with a whole barrier, a harder search from another seed moved that by a mean 0.04 eV (3%), and lowered no highest saddle by over 0.05 eV, but in two it found only a barrier 0.3 or 0.5 eV (5 or 48%) higher. Of eight with a partial or stray path, it lowered one by 1.05 eV (75% of those barriers' mean). Of 11 with no barrier, it gave a saddle in one. ", "Energies are electronic ones, extrapolated to no smearing, with no zero-point, thermal or entropy terms and no spin–orbit coupling. They hold for this slab and coverage, and the slab's size wasn't varied for this case."], "doubts": ["This is one patch of 1.5 nm² of one glass, whose sites differ from each other and from other patches'. It has strained small rings, and hollows about 5 Å deep.", "Some of these results are doubtful; see the notes after them."], "reacting_bonds": {"mechanism_searched": "The reacting Si atom gains OH, and the O atom from which it parts gains H.", "site_and_mechanism": "directly", "bonds_to_form": ["Si69–O138", "O58–H139"], "bonds_to_break": ["O138–H139", "Si69–O58"]}, "outcome": "One saddle was found on the path.", "values": [{"quantity": "barrier", "definition": "The energy of the saddle less that of the adsorbed complex. The path itself starts 1.24 eV above the latter, and no barrier between those two was calculated.", "eV": {"r²SCAN+rVV10": 1.55, "CCSD(T) on a cluster": 1.65, "HSE06-D3(BJ)": 1.57, "rev-vdW-DF2": 1.45, "RPBE": 1.41, "ωB97M-V on a cluster": 1.54}, "agreement": "The slab's 3 methods with dispersion span 0.12 eV, or 8% of r²SCAN+rVV10's value.", "zero_point_term_to_add_eV": {"r²SCAN+rVV10": -0.05}}, {"quantity": "saddle's energy from the gas", "definition": "The energy of the saddle less that of the reactants apart. It's negative where the saddle lies below the gas's level.", "eV": {"r²SCAN+rVV10": 0.96, "CCSD(T) on a cluster": 1.19, "HSE06-D3(BJ)": 1.09, "rev-vdW-DF2": 0.95, "RPBE": 1.41, "ωB97M-V on a cluster": 1.07}, "agreement": "The slab's 3 methods with dispersion agree on the sign, and span 0.14 eV, or 15% of r²SCAN+rVV10's value. RPBE, without dispersion, has the same sign as r²SCAN+rVV10.", "zero_point_term_to_add_eV": {"r²SCAN+rVV10": 0.04}}, {"quantity": "reverse barrier", "definition": "The energy of the saddle less that of the path's end.", "eV": {"r²SCAN+rVV10": 1.09, "CCSD(T) on a cluster": 1.19, "HSE06-D3(BJ)": 1.13, "rev-vdW-DF2": 1.01, "RPBE": 1.26, "ωB97M-V on a cluster": 1.12}, "agreement": "The slab's 3 methods with dispersion span 0.12 eV, or 11% of r²SCAN+rVV10's value.", "zero_point_term_to_add_eV": {"r²SCAN+rVV10": -0.05}}, {"quantity": "adsorption energy", "definition": "The energy of the adsorbed complex less that of the reactants apart. It's negative where the gas binds, before it reacts. Only places near the reacting sites were searched.", "eV": {"r²SCAN+rVV10": -0.59, "CCSD(T) on a cluster": -0.46, "HSE06-D3(BJ)": -0.48, "rev-vdW-DF2": -0.51, "RPBE": 0.01, "ωB97M-V on a cluster": -0.48}, "agreement": "The slab's 3 methods with dispersion agree on the sign, and span 0.11 eV, or 19% of r²SCAN+rVV10's value.", "zero_point_term_to_add_eV": {"r²SCAN+rVV10": 0.09}}, {"quantity": "reaction energy", "definition": "The energy of the path's end less that of the reactants apart. It's negative where the step releases energy. The product is the minimum in which this path ends, and may not be the lowest.", "eV": {"r²SCAN+rVV10": -0.13, "CCSD(T) on a cluster": 0.0, "HSE06-D3(BJ)": -0.04, "rev-vdW-DF2": -0.06, "RPBE": 0.16, "ωB97M-V on a cluster": -0.05}, "agreement": "The slab's 3 methods with dispersion agree on the sign, and span 0.09 eV, or 69% of r²SCAN+rVV10's value. RPBE, without dispersion, has the opposite sign to r²SCAN+rVV10.", "zero_point_term_to_add_eV": {"r²SCAN+rVV10": 0.09}}, {"quantity": "reaction energy to the lowest product found", "definition": "The same equation's energy, to the lowest product of a separate search over sites and conformers, which a learned potential proposed and DFT relaxed. No path to that product was calculated. This case's series take this value. Its route or site: directly. In it O58 is bonded to H139 and Si43; Si69 is bonded to O76, O138, O77 and O90; O138 is bonded to H140 and Si69; H139 is bonded to O58.", "eV": {"r²SCAN+rVV10": -0.2, "HSE06-D3(BJ)": -0.12, "rev-vdW-DF2": -0.13, "RPBE": 0.12}, "agreement": "The slab's 3 methods with dispersion agree on the sign, and span 0.08 eV, or 40% of r²SCAN+rVV10's value. RPBE, without dispersion, has the opposite sign to r²SCAN+rVV10."}], "rate_constants": {"about": "log₁₀ of rates in s⁻¹ over one saddle at one site, by harmonic transition-state theory. Each takes its method's energies, and r²SCAN+rVV10's quantum vibrations of the atoms that the zero-point terms cover, with those under 50 cm⁻¹ raised to that. The spread is that of the methods with dispersion. It isn't the whole error, since tunnelling, other paths, anharmonic motion and the other atoms' entropy are left out. None is given where a barrier is too low for the theory, or from a molecule that the method binds by under 3kT. They haven't been checked against measurements, and aren't rates of growth or etching.", "tables": [{"of": "From the gas over the saddle. It's for a free site and an ideal gas at 1 Torr, and holds while adsorbed molecules mostly desorb again. None is given where they would mostly fill the site.", "rates": [{"celsius": 25, "log10_per_second": {"r²SCAN+rVV10": -14.6, "CCSD(T) on a cluster": -18.5, "HSE06-D3(BJ)": -16.7, "rev-vdW-DF2": -14.3, "RPBE": -22.2, "ωB97M-V on a cluster": -16.4}, "spread_in_decades": 4.2}, {"celsius": 250, "log10_per_second": {"r²SCAN+rVV10": -7.5, "CCSD(T) on a cluster": -9.8, "HSE06-D3(BJ)": -8.7, "rev-vdW-DF2": -7.4, "RPBE": -11.9, "ωB97M-V on a cluster": -8.5}, "spread_in_decades": 2.4}, {"celsius": 600, "log10_per_second": {"r²SCAN+rVV10": -3.7, "CCSD(T) on a cluster": -5.0, "HSE06-D3(BJ)": -4.4, "rev-vdW-DF2": -3.6, "RPBE": -6.3, "ωB97M-V on a cluster": -4.3}, "spread_in_decades": 1.4}]}, {"of": "From the adsorbed complex over the saddle. The molecule can desorb instead, so this doesn't rank gases by how readily they react.", "rates": [{"celsius": 25, "log10_per_second": {"r²SCAN+rVV10": -13.3, "CCSD(T) on a cluster": -14.9, "HSE06-D3(BJ)": -13.5, "rev-vdW-DF2": -11.6, "RPBE": null, "ωB97M-V on a cluster": -13.1}, "spread_in_decades": 3.3}, {"celsius": 250, "log10_per_second": {"r²SCAN+rVV10": -2.4, "CCSD(T) on a cluster": -3.4, "HSE06-D3(BJ)": -2.6, "rev-vdW-DF2": -1.5, "RPBE": null, "ωB97M-V on a cluster": -2.3}, "spread_in_decades": 1.9}, {"celsius": 600, "log10_per_second": {"r²SCAN+rVV10": 3.3, "CCSD(T) on a cluster": 2.7, "HSE06-D3(BJ)": 3.2, "rev-vdW-DF2": 3.9, "RPBE": null, "ωB97M-V on a cluster": 3.4}, "spread_in_decades": 1.2}]}, {"of": "Backwards from the path's end over the saddle.", "rates": [{"celsius": 25, "log10_per_second": {"r²SCAN+rVV10": -5.2, "CCSD(T) on a cluster": -6.8, "HSE06-D3(BJ)": -5.8, "rev-vdW-DF2": -3.8, "RPBE": -8.0, "ωB97M-V on a cluster": -5.6}, "spread_in_decades": 3.0}, {"celsius": 250, "log10_per_second": {"r²SCAN+rVV10": 2.4, "CCSD(T) on a cluster": 1.5, "HSE06-D3(BJ)": 2.0, "rev-vdW-DF2": 3.2, "RPBE": 0.8, "ωB97M-V on a cluster": 2.2}, "spread_in_decades": 1.7}, {"celsius": 600, "log10_per_second": {"r²SCAN+rVV10": 6.4, "CCSD(T) on a cluster": 5.9, "HSE06-D3(BJ)": 6.2, "rev-vdW-DF2": 6.9, "RPBE": 5.5, "ωB97M-V on a cluster": 6.3}, "spread_in_decades": 1.0}]}]}, "states": {"about": "All of these are r²SCAN+rVV10's, unless a key names another method. An atom's number is its place in the cell, and a bonded neighbour is any atom within about 1.3 times the sum of the covalent radii, which at a saddle can be a mere contact. Energies count from the surface before the step, with any arriving gas far away. An imaginary wavenumber is from DFT's curvature along a direction that the optimiser's model gave, so its size is roughly a lower limit. Stiff vibrations are the harmonic ones above 1300 cm⁻¹, of the atoms around the reacting bonds alone. A slab's gap and edges are those of the whole thin slab at its k-points, surface states and underside included, so they aren't the material's own. Where a molecule has no bound empty level, its LUMO is a state of its box. The dipole is the whole cell's, and is positive where its positive end is on top. Bader's charges are from VASP's smooth valence density, in basins that critic2 found, and in tests lay up to 0.23 e from those of our DFT code (about 6% of Si's, and 10% of H's). ", "in_order": [{"state": "the surface before the step", "is": "a minimum", "lengths_Å": {"Si69–O58": 1.65}, "stiff_vibrations_per_cm": [3728], "bonded_neighbours_Å": {"O58": "Si43 1.62, Si69 1.65", "Si69": "O77 1.60, O76 1.61, O90 1.62, O58 1.65"}, "bader_charges_e": {"O58": -1.63, "Si69": 3.23}, "gap_eV": {"r²SCAN+rVV10": 5.6, "HSE06-D3(BJ)": 6.5}, "band_edges_from_the_vacuum_eV": {"r²SCAN+rVV10": {"highest_filled": -7.0, "lowest_empty": -1.4}, "HSE06-D3(BJ)": {"highest_filled": -7.68, "lowest_empty": -1.18}}, "dipole_e_Å": -0.08, "angles_deg": {"Si69–O58–Si43": 125}}, {"state": "the arriving gas", "is": "a molecule of H₂O", "lengths_Å": {"O138–H139": 0.96}, "stiff_vibrations_per_cm": [1629, 3778, 3882], "bonded_neighbours_Å": {"O138": "H139 0.96, H140 0.96", "H139": "O138 0.96"}, "bader_charges_e": {"O138": -1.25, "H139": 0.62}, "homo_lumo_gap_eV": {"r²SCAN+rVV10": 7.19, "HSE06-D3(BJ)": 7.95}}, {"state": "the adsorbed complex", "is": "a minimum off the path, the lowest that was found with the gas whole, which may lie at another site", "energy_eV": -0.59, "lengths_Å": {"O138–H139": 0.96, "O138–H93": 1.67, "H140–O90": 1.87}, "stiff_vibrations_per_cm": [1650, 3540, 3717, 3825], "bonded_neighbours_Å": {"O90": "H91 0.97, Si69 1.63", "H93": "O92 0.99", "O138": "H139 0.96, H140 0.98", "H139": "O138 0.96", "H140": "O138 0.98"}, "bader_charges_e": {"O90": -1.48, "H93": 0.68, "O138": -1.29, "H139": 0.63, "H140": 0.68, "sum over the atoms from the gas": 0.02}, "gap_eV": {"r²SCAN+rVV10": 5.49, "HSE06-D3(BJ)": 6.36}, "dipole_e_Å": 0.1}, {"state": "the path's start", "is": "a minimum", "energy_eV": 0.65, "lengths_Å": {"Si69–O138": 1.81, "O58–H139": 2.27, "O138–H139": 0.99, "Si69–O58": 1.83}}, {"state": "the saddle", "is": "a saddle", "energy_eV": 0.96, "lengths_Å": {"Si69–O138": 1.71, "O58–H139": 1.95, "O138–H139": 1.0, "Si69–O58": 2.64}, "angles_deg": {"H139–O138–Si69": 113, "O58–Si69–O138": 70, "O138–H139–O58": 120, "Si69–O58–H139": 57}, "imaginary_wavenumber_per_cm": 291, "stiff_vibrations_per_cm": [1633, 2446, 3192, 3839], "bonded_neighbours_Å": {"O58": "Si43 1.56", "Si69": "O76 1.59, O77 1.59, O90 1.64, O138 1.71", "O138": "H139 1.00, H140 1.04, Si69 1.71", "H139": "O138 1.00"}, "bader_charges_e": {"O58": -1.56, "Si69": 3.24, "O138": -1.49, "H139": 0.74, "sum over the atoms from the gas": -0.04}, "gap_eV": {"r²SCAN+rVV10": 4.83, "HSE06-D3(BJ)": 5.66}, "dipole_e_Å": 0.6}, {"state": "the path's end", "is": "a minimum", "energy_eV": -0.13, "lengths_Å": {"Si69–O138": 1.62, "O58–H139": 0.98, "O138–H139": 1.81, "Si69–O58": 3.13}, "stiff_vibrations_per_cm": [3440, 3524, 3836], "bonded_neighbours_Å": {"O58": "H139 0.98, Si43 1.61", "Si69": "O76 1.61, O77 1.61, O138 1.62, O90 1.62", "O138": "H140 0.98, Si69 1.62", "H139": "O58 0.98"}, "bader_charges_e": {"O58": -1.47, "Si69": 3.24, "O138": -1.51, "H139": 0.65, "sum over the atoms from the gas": -0.14}, "gap_eV": {"r²SCAN+rVV10": 5.75, "HSE06-D3(BJ)": 6.47}, "dipole_e_Å": 0.36}]}, "structures": {"about": "Positions in Å of the reacting groups and the atoms that hold them, with the vacuum along +z. The minima and saddles are r²SCAN+rVV10's. The slab is periodic in its plane, so two bonded atoms may be printed a cell apart.", "the path's start": "Si43 7.06 11.49 11.73; O58 5.96 11.18 12.85; Si69 6.06 11.21 14.68; O76 4.58 10.59 14.95; O77 5.88 12.86 14.65; O90 6.64 11.11 16.28; O138 7.33 9.95 14.43; H139 7.66 9.83 13.50; H140 7.29 9.08 14.91", "the saddle": "Si43 6.98 11.44 11.73; O58 5.78 11.16 12.70; Si69 5.97 11.10 15.33; O76 4.46 10.62 15.14; O77 6.06 12.66 15.02; O90 6.41 10.76 16.87; O138 7.13 10.07 14.63; H139 7.13 10.11 13.63; H140 7.22 9.08 14.95", "the path's end": "Si43 7.12 11.47 11.69; O58 5.77 11.29 12.54; Si69 5.83 11.15 15.67; O76 4.32 10.77 15.27; O77 5.99 12.67 15.16; O90 6.08 10.94 17.26; O138 6.89 10.25 14.84; H139 6.05 10.76 13.32; H140 6.98 9.28 14.95"}, "notes_on_the_results": {"doubts": ["The path's start lies 1.24 eV above the adsorbed complex. No path up to it was converged, so a higher saddle may lie there."]}, "run_times": ["search for the lowest product with the learned potential PET-MAD and D3(BJ) (140 atoms): 985 s on 16 vCPUs (AMD EPYC).", "search for the step's paths with the learned potential PET-MAD and D3(BJ) (140 atoms): 5,997 s on 16 vCPUs (AMD EPYC).", "starts for a second search with the learned potential PET-MAD and D3(BJ) (140 atoms): 524 s on 8 vCPUs (AMD EPYC).", "searches for saddles and their ends with a learned potential, and not DFT (140 atoms): 97 s on one shared H100.", "single points on a second search's paths with the learned potential PET-MAD and D3(BJ) (140 atoms): 147 s on 4 vCPUs (Intel Xeon).", "first guesses at the step's saddles with the learned potential PET-MAD and D3(BJ) (140 atoms): 633 s on 16 vCPUs (AMD EPYC).", "relaxations with a learned potential, and not DFT (140 atoms): 84 s on one shared H100.", "checks of the proposed structures with the learned potential PET-MAD and D3(BJ) (140 atoms): 55 s on 8 vCPUs (AMD EPYC).", "single points of a molecule or a capped cluster in HSE06-D3(BJ), ωB97M-V, r²SCAN+rVV10, in a triple-zeta basis, in PySCF, 5 runs (3 to 15 atoms): 12 to 99 s each on 8 vCPUs (AMD EPYC).", "CCSD(T) of a molecule or a capped cluster in a triple-zeta basis, with MP2 in a quadruple-zeta one, in PySCF, 2 runs (3 to 12 atoms): 6 to 135 s each on 8 vCPUs (AMD EPYC).", "CCSD(T) of a molecule or a capped cluster in a triple-zeta basis, with MP2 in a quadruple-zeta one, in PySCF, 3 runs (15 atoms): 166 to 169 s each on 16 vCPUs (AMD EPYC, Intel Xeon)."]}